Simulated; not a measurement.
{"formula": "Ca4BiSbO", "space_group": "I4mm", "property": "surface energy and band edges", "of": {"face": "(1 0 1)", "terminations": ["Ca, with Sb at 0.86 Å beneath it as cut", "CaO, with Ca at 0.70 Å beneath it as cut"]}, "method": {"name": "r²SCAN+rVV10 on a slab, with HSE06 for the band edges that are marked so", "program": "dft", "known_error": "In our tests on ten faces, ionisation energies were on average 0.4 eV off in HSE06 and 0.8 in r²SCAN, and up to 1.1 and 1.7 too low (MgO), and seven faces' affinities 0.3 and 0.4 eV off on average, and up to 0.9 and 1.2; the surface energy is untested."}, "notes": ["The slab's two sides differ, so its energy and stress are their means, and any pair of numbers is in the order of the terminations.", "The slab is bare and stoichiometric. A learned potential (PET-OMat) chose its cut and starting positions, from which r²SCAN+rVV10 relaxed it, with its middle held. A reconstruction may have been missed.", "The remaining notes are on the crystal's structure and ground state.", "Without spin–orbit coupling, the gap in r²SCAN+rVV10 of a compound of Pb, Bi or Po can be far wider than the real one, as it is in PbTe and Bi₂Te₃.", "With spin–orbit coupling a gap in r²SCAN+rVV10 is usually too narrow, so it needn't be nearer the real one than the gap without."], "values": {"mean_surface_energy_J_per_m2": 0.91, "ionisation_energy_eV": [3.24, 2.47], "electron_affinity_eV": [2.04, 1.26], "ionisation_energy_hse06_eV": [3.34, 2.52], "electron_affinity_hse06_eV": [1.84, 1.02], "mean_tensile_surface_stress_averaged_over_directions_N_per_m": 0.0, "outer_atoms_move_out_from_slab_middle_A": [{"Ca": -0.47}, {"O": -0.19, "Ca": -0.04}]}, "structure": {"cell": {"a": 4.687, "c": 16.396}, "sites": [["Ca", "2a", 0, 0, 0], ["Ca", "2a", 0, 0, 0.3306], ["Ca", "4b", 0, 0.5, 0.1594], ["Bi", "2a", 0, 0, 0.8015], ["Sb", "2a", 0, 0, 0.5223], ["O", "2a", 0, 0, 0.1531]], "relaxed_in": "r²SCAN+rVV10", "starting_structure": "a calculated one from the Alexandria database", "slab": {"atoms": 35, "thickness_A": 22.5, "surface_cell": {"a": 4.69, "b": 8.84, "gamma": 105.4}}}, "ground_state": {"method": "r²SCAN+rVV10", "program": "dft", "energy_above_hull_meV_per_atom": 0, "magnetic_order": "none"}, "notes_on_the_results": {"notes": ["The cut breaks 7.5 Ca–Bi (3.31 to 3.35 Å), 7.5 Ca–Sb (3.25 to 3.33 Å) and 5.0 Ca–O (2.35 to 2.91 Å) bonds per nm², for the two new faces together.", "The values leave out spin–orbit coupling, which takes the crystal's gap from 1.21 to 0.82 eV, and can move both band edges.", "Another cut of this face gives 0.93 J/m², as the mean of its two sides."]}, "run_times": {"this_property": ["The learned potential PET-OMat, first guess at the structure, which DFT may not use (7 atoms): 10 s on 4 vCPUs (AMD EPYC).", "The learned potential PET-OMat, screening and relaxations of candidate slabs, 4 runs (at most 128 atoms): from 46 s (1 face) to 3.5 min (13 faces) on 16 vCPUs (AMD EPYC), summing to 6.6 min.", "r²SCAN+rVV10 single point, 9 runs: from 10 s (7 atoms, 75 k-points) to 31 s (28 atoms, 4 k-points, cell with vacuum) on 4 vCPUs (AMD EPYC), summing to 3.4 min.", "r²SCAN+rVV10 single point, 12 runs: from 13 s (21 atoms, 15 k-points, cell with vacuum) to 4.8 min (70 atoms, 48 k-points, cell with vacuum) on 16 vCPUs (AMD EPYC), summing to 13 min.", "r²SCAN+rVV10 relaxation in a fixed cell, 7 runs (cell with vacuum): from 16 s (21 atoms, 8 k-points, 5 steps) to 2.3 min (70 atoms, 10 k-points, 8 steps) on 16 vCPUs, summing to 6.7 min.", "r²SCAN+rVV10 single point with band energies, 3 runs (cell with vacuum): from 84 s (42 atoms, 12 k-points, bands at 20 k-points) to 3.8 min (70 atoms, 12 k-points, bands at 18 k-points) on 16 vCPUs (AMD EPYC), summing to 6.7 min.", "r²SCAN+rVV10 single point with band energies, 2 runs (7 atoms, bands at 1 k-point): 8 s (75 k-points) and 10 s (147 k-points) on 4 vCPUs (AMD EPYC).", "HSE06 single point with band energies (7 atoms, 147 k-points, bands at 3 k-points): 30 s on 16 vCPUs (AMD EPYC).", "HSE06 single point, 3 runs (cell with vacuum): from 34 s (28 atoms, 4 k-points) to 2.1 min (42 atoms, 4 k-points) on 16 vCPUs (AMD EPYC), summing to 3.3 min.", "Together these used 10 vCPU-hours.", "These runs were for 5 cuts of its faces together."]}}